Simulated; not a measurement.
{"formula": "Ba7SrCu7CoO24", "space_group": "R3m", "property": "Bader charges", "method": {"name": "r²SCAN, with Bader's analysis of the density", "program": "our DFT code", "known_error": "In our tests on over 100 crystals, our DFT code's and VASP's mean charges of an element differed by 0.01 e in the median, and by about 0.3 e at most, in perchlorates, where our DFT code's match a calculation with all the electrons."}, "notes": ["Sites are numbered by element in the order of the structure's list, and are given only where an element's atoms differ by 0.05 e or more.", "A Bader charge is not an oxidation state: in a salt it's usually smaller, and in an alloy it also counts how the atoms share the space.", "Our own script averages the atoms' charges, and gives any maximum of the density on a bond between two like atoms of a non-metal or metalloid to those atoms.", "Electrons between the atoms, as in an electride, count as an atom's unless the density has a maximum there.", "The remaining notes are on the crystal's structure and ground state.", "Without a U, r²SCAN can turn an insulating oxide or halide with moments into a metal.", "r²SCAN can give a metal moments that are too large, or that the real one lacks, and can choose the wrong order."], "structure": {"cell": {"a": 11.124, "c": 13.615}, "sites": [["Ba", "3a", 0, 0, 0], ["Ba", "9b", 0.1659, 0.8341, 0.3322], ["Ba", "9b", 0.1675, 0.8325, 0.8329], ["Sr", "3a", 0, 0, 0.4968], ["Cu", "3a", 0, 0, 0.2496], ["Cu", "9b", 0.167, 0.833, 0.0827], ["Cu", "9b", 0.1664, 0.8336, 0.5823], ["Co", "3a", 0, 0, 0.7476], ["O", "9b", 0.079, 0.921, 0.6667], ["O", "9b", 0.0838, 0.9162, 0.1663], ["O", "9b", 0.2518, 0.7482, 0.0029], ["O", "9b", 0.2534, 0.7466, 0.4948], ["O", "18c", 0.001, 0.2446, 0.4995], ["O", "18c", 0.0828, 0.4156, 0.6652]], "relaxed_in": "r²SCAN", "starting_structure": "a calculated one from the Materials Project"}, "values": {"mean_charges_e": {"Ba": 1.59, "Sr": 1.65, "Cu": 1.38, "Co": 1.75, "O": -1.01}, "charges_of_unlike_sites_e": {"O1": -0.98, "O2": -1.03, "O3": -1.0, "O4": -0.99, "O5": -1.01, "O6": -1.03}, "mean_basin_volumes_Å3": {"Ba": 19.8, "Sr": 15.2, "Cu": 7.5, "Co": 6.6, "O": 11.4}}, "ground_state": {"method": "r²SCAN", "program": "our DFT code", "energy_above_hull_meV_per_atom": 178, "magnetic_order": "ferromagnetic"}, "run_times": {"this_property": ["Our DFT code, r²SCAN single point with Bader charges (40 atoms, 196 k-points, spin-polarised): 5.5 min on 16 vCPUs (Intel Xeon)."]}}